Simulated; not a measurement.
{"formula": "MgCdSi2As4", "space_group": "I-4", "property": "self-trapping of a carrier as a small polaron", "of": {"carrier": "electron"}, "method": {"name": "r²SCAN supercell at one k-point, searched from several distortions in PBEsol, with the carrier's self-interaction avoided by taking its energy from an orbital of the distorted, neutral cell and its forces from a run with a twentieth of it", "program": "VASP 6.6.1, with our DFT code for the permittivities", "known_error": "In 34 cases in oxides and halides, of which only three were free holes, it agreed with measurement on whether a carrier traps itself."}, "notes": ["A starting distortion around a single atom was calculated for Si and Cd, and for no other element.", "Only a few of the crystal's bonds and sites were distorted, so a trap elsewhere isn't ruled out.", "The remaining notes are on the crystal's structure and ground state.", "The gap in r²SCAN is typically 20 to 30% too narrow, by our tests."], "structure": {"cell": {"a": 5.913, "c": 10.823}, "sites": [["Mg", "2a", 0, 0, 0], ["Cd", "2c", 0, 0.5, 0.25], ["Si", "2b", 0, 0, 0.5], ["Si", "2d", 0, 0.5, 0.75], ["As", "8g", 0.2114, 0.2535, 0.6229]], "relaxed_in": "r²SCAN", "starting_structure": "a calculated one from the Open Quantum Materials Database"}, "values": {"trapping_energy_eV": 0.0}, "ground_state": {"method": "r²SCAN", "program": "our DFT code", "energy_above_hull_meV_per_atom": 0, "magnetic_order": "none"}, "notes_on_the_results": {"notes": ["The supercell has 48 atoms, and its images lie 10.8 Å apart. In that cell, at one mean-value k-point, away from Γ, VASP relaxed four starting distortions with PBEsol, in which none bound the electron, and then the likeliest of them with r²SCAN. In r²SCAN, at that k-point, the undistorted cell's lowest empty orbital is 43% on As, 30% on Si, 21% on Cd and 7% on Mg, counting only what lies within spheres about the atoms, which would miss much of it if it is s-like.", "No self-trapped electron was found. From the likeliest starting structure it spread too far to count as localised in both functionals, even when the forces that it exerts on the atoms were artificially increased. So the trapping energy is given as 0. A large polaron, wider than the cell, isn't ruled out."]}, "run_times": {"this_property": ["Our DFT code, r²SCAN single point (8 atoms, 4×4×4 k-mesh): 8 s on 4 vCPUs (Intel Xeon 6975P-C).", "Our DFT code, r²SCAN DFPT Γ-point phonons, permittivity and Born charges with their ground state (8 atoms, 75 k-points, 7×7×7 k-mesh for the density and further k-points of its own for the field's response): 2.8 min on 4 vCPUs (Intel Xeon 6975P-C).", "pydefect, finite-size charge corrections: 2 s on 4 vCPUs (AMD EPYC)."]}}